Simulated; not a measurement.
{"film": "amorphous In–Zn oxide (In:Zn = 5:1)", "defect": "one or two trapped holes", "series": "Trapped holes in amorphous In–Zn oxide (In:Zn = 5:1), from site to site", "method": "Plane-wave PAW DFT in our DFT code, at the one k-point (¼, ¼, ¼) and at the film's own fixed lattice. r²SCAN found the structures, with the middle of a smooth cutoff at 330 eV in the searches and then at 540 eV. HSE06, DD-PBE0 and HISS are single points at those structures, at 510 eV. DD-PBE0 has 1/ε∞ = 0.244 of exact exchange, by the film's calculated ε∞, and HISS is a double range-separated hybrid. An even number of electrons was relaxed without spin, and then tested for a lower magnetic state in r²SCAN, but not in the hybrids. \"HSE06, relaxed\" is no single point, but has each structure converged again in HSE06. At each charge DFT relaxed starting structures about the site. Where a first round of those gave a form of the wanted sort, with an even number of electrons, a learned potential proposed more. The lowest form of that sort was taken, which needn't be the lowest in the cell. Where hops were searched, it then settled, step by step, into any lower minimum that it reaches with its charge kept, either over less than 0.2 eV or, if that minimum is no hop away, by a way no higher than its lowest hop. The film wasn't annealed about it. No atom comes or goes, and charge 0 is the perfect film. At +2 two O are bonded, as a peroxide. The first starts lay within about 3.5 Å of the chosen O, and were followed wherever they relaxed to. At +1 one hole is trapped, within 4.2 Å of the chosen O, and may lie on other atoms. A single hole counts as trapped if two atoms have at least 0.45 of its spin in r²SCAN, by Hirshfeld's moments. r²SCAN tends to spread a hole, and to distort the film too little about it. It may find none where a hybrid would, and the hybrids' single points may bind one too weakly. That, or a missed form, would make the correlation energy U too low. So a hole was also relaxed in HSE06 directly, with the metals pushed back from one O near the defect, and the spin set there. It began from r²SCAN's lowest minimum, or from the form with no hole, and r²SCAN's starts may include its result. In \"HSE06, relaxed\", levels and comparisons between sites take the lower of the two forms, unless that hole went over 4.2 Å away. Where it's over 0.1 eV the lower, those comparisons leave out the other methods' values that involve this charge, as a film's means always do. They leave out those values in every method where HSE06's hole didn't stay at the defect, and r²SCAN's lies over 0.2 eV above one that spread or went elsewhere. A formation energy has the Fermi level at the same method's conduction edge and has Kumagai and Oba's correction for a charge's images. A level (q/q′) is the Fermi level at which those charges' lowest forms tie. Unless they say otherwise, levels are counted from the same method's conduction edge in the perfect cell, with its atoms at rest, so a positive one is in the band. The valence edge is that cell's highest filled level, and a level under it means that the holes would rather be in the band. Two charges' forms may lie at different places, and what is calculated from both then includes the energy of that move. The edges are from a 2×2×2 mesh through Γ. Electrons that spread over more than a quarter of the atoms are the band's, and give no value. Atoms' charges and spins, lengths and harmonic wavenumbers are r²SCAN's, the last with all but the defect's own atoms held. A free energy adds the ideal gases, those atoms' modes and an O₂'s spin states, less the chosen O's three modes for each O of the film that those atoms include or replace, and no other change in the film's vibrations or edges. To see whether the glass itself had relaxed, each of r²SCAN's forms was undone and relaxed, which can miss a gain. A form one hop away wasn't, and may include one. It's the end of a hop that was recorded, and others may end lower. In, Ga and Zn count as bonded to O, F or N within 2.65, 2.35 and 2.5 Å, and to Cl within 0.35 more. Two anions are bonded within 2.1 Å, or 2.3 with Cl. A metal's count of O leaves out an added O₂. Its bond to O is broken or made if it passes that length by 0.15 Å on both sides. Coordinates are in Å from the middle of the defect's anions, or from the O that has most of a lone hole, as are a form's distances to the chosen site and to other forms. The film's change leaves out any atom that is added or taken out, with its bonds.", "film's_making": "The film is modelled by 7 cubic, periodic and stoichiometric cells of 174 atoms, with no surface and no hydrogen of their own. A learned potential cooled each from a melt, at 30 K/ps from 1,900 to 700 K, at no pressure. Most compositions were cooled more slowly, but those like this one then tend to crystallise. 1 more of this film's cells was dropped for beginning to crystallise. r²SCAN relaxed the cells to zero pressure, though a cube keeps a shear stress of about 1 GPa, and aged them: it put a vacancy (neutral, and +2) or a proton at each O, or a hydride beside each metal atom, relaxed, undid that and relaxed again, and kept any form that was over 0.04 eV lower with no O–O or metal–metal bond. A wider search can still find lower ones. A sputtered or ALD film isn't made so, and its structure may differ.", "known_errors": "At 30 sites of ten such defects in three compositions, r²SCAN's search was repeated with up to twice the starts and other random shakes. Of their 55 forms, 51 kept their energy within 0.05 eV. The other four differed by 0.3 to 0.5 eV (20 to 35% of r²SCAN's mean gap), two each way, so a search can miss a lower form. In cells four times as large, relaxed again in r²SCAN at the lower cutoff and with no new search, 55 formation energies moved by 0.13 eV, and 39 levels by 0.12 (root mean squares; both about 9% of that gap). Those of charged added O, of two holes and of two trapped electrons moved by up to 0.5. One lone hole spread further there. At the same structures, 16 r²SCAN levels differed in VASP by 0.04 eV, and 47 formation energies by 0.08 (root mean squares; 3 and 6% of that gap). From each method's conduction edge, 27 two-electron levels of added O, and of N, F or Cl in an O's place, lay on average 0.60 eV higher in r²SCAN than in the RPA with G₀W₀'s edge, and 0.42 higher in HSE06 (20 and 14% of G₀W₀'s gap). DD-PBE0's and HISS's differed from the RPA's by 2 and 4% of it (root mean squares).", "lab_check": "No energy or level of this defect in an amorphous film was compared with a measurement, so those and their trends with composition are unchecked. We found no sound measured energy of a peroxide of In, Ga or Zn. In crystals, the enthalpies of making Li₂O₂, SrO₂ and BaO₂ from their metals' oxides and O₂ were compared with measured ones, at 298 K and with r²SCAN's harmonic modes. HSE06's were too high by 0.29 eV for each added O (a root mean square; 49% of their size), which misses our bar of 0.2 eV, DD-PBE0's by 49%, HISS's by 41% and r²SCAN's by 27%. HSE06's changes between metals were off by 17% of the measured changes, within our bar of 50%. In crystalline β-Ga₂O₃ a spin resonance is put down to a hole that traps itself on one O, though that is disputed. r²SCAN's search found none there, which is a miss. HSE06's direct relaxation was added after that, and so doesn't count, but traps one, with its level 0.14 eV (3% of the gap) over the valence edge. HSE06's gap of amorphous InGaZnO₄ is 21% under measured ones, and DD-PBE0's and HISS's are 8 to 9% over.", "cell": {"atoms": "In60 Zn12 O102", "side_Å": 13.3, "film's_density_g/cm³": 6.63}, "site": "cell 1, site 165, an O that was chosen for having the largest share of its cell's highest filled level in r²SCAN, though its defect then led to a lower form of the cell", "that_O_in_the_perfect_film": {"its_metals_(and_how_many_O_each_has)": "In at 2.16 Å (5 O), In at 2.16 Å (6 O), In at 2.25 Å (7 O), In at 2.49 Å (6 O)", "Bader_charge_e": -1.27, "electron's_potential_energy_over_the_mean_at_O_eV": -0.04, "atoms_within_3.5_Å_of_it_xyz": "O 0.00 0.00 0.00; In 0.95 -1.76 -0.80; In -1.50 1.09 -1.11; In -1.30 -0.26 1.82; In 1.37 1.22 1.68; O 0.97 -0.72 2.36; O -2.58 1.21 0.78; O 0.46 2.02 -2.27; O 2.15 -0.60 -2.12; O -2.25 -1.91 0.91; O -0.60 1.67 2.59; O -0.93 3.03 -0.18; O -2.69 -0.55 -1.85"}, "cell's_gap_eV": {"r²SCAN": 1.03, "HSE06": 2.03, "DD-PBE0": 2.66, "HISS": 2.91, "HSE06, relaxed": 2.1}, "calculated_static_permittivity_in_the_correction": 15.4, "charges": [{"charge": "+2", "starting_structures": "45, of which 1 shared their charge with a band, or had no bond to hold it", "it_is": "a peroxide ion", "bonds": ["O–O at 1.482 Å"], "its_anions": [{"atom": "O", "its_metals_(and_how_many_O_each_has)": "In at 2.23 Å (5 O), In at 2.26 Å (5 O), In at 2.55 Å (6 O)", "Bader_charge_e": -0.7}, {"atom": "O", "its_metals_(and_how_many_O_each_has)": "In at 2.16 Å (6 O), In at 2.31 Å (6 O)", "Bader_charge_e": -0.7}], "from_the_chosen_site_Å": 0.7, "film's_change": {"furthest_move": "O by 3.23 Å", "move_over_0.5_Å": "4 O", "bonds_broken": "8 In–O", "bonds_made": "5 In–O"}, "atoms_within_3.5_Å_xyz": "O -0.58 -0.46 -0.08; O 0.58 0.46 0.08; In 0.54 -2.26 -0.85; In -2.01 0.79 -1.25; In 0.87 1.13 2.11; O -0.27 1.77 -2.12; O 0.33 -0.90 2.60; In 2.75 -0.22 -0.35; In -1.75 -0.65 2.18; O 1.69 -1.02 -2.16; O -1.79 2.48 0.07; O 2.34 -2.28 0.36; O -1.34 1.38 2.71; In 0.13 3.28 -0.64; O 2.90 0.35 1.74; O 1.02 3.08 1.28", "its_own_atoms'_wavenumbers_cm⁻¹": [858, 453, 425, 330, 286, 224], "formation_energy_eV": {"r²SCAN": 2.0, "HSE06": 2.19, "DD-PBE0": 2.76, "HISS": 3.08, "HSE06, relaxed": 2.25}, "of_which_the_images'_correction_in_r²SCAN_eV": 0.41}, {"charge": "+1", "starting_structures": "11, of which 9 trapped their charge on other atoms", "atoms_with_at_least_0.1_of_the_hole's_spin": [{"atom": "O", "its_metals_(and_how_many_O_each_has)": "In at 2.22 Å (5 O), In at 2.25 Å (6 O), In at 2.32 Å (7 O)", "Bader_charge_e": -0.87, "spin": 0.71}, {"atom": "O", "its_metals_(and_how_many_O_each_has)": "In at 2.05 Å (5 O), In at 2.12 Å (5 O), Zn at 2.29 Å (6 O), In at 2.35 Å (6 O)", "Bader_charge_e": -1.21, "spin": 0.15, "from_the_first_Å": 2.56}], "from_the_chosen_site_Å": 2.92, "film's_change": {"furthest_move": "O by 0.31 Å", "bonds_broken": "1 In–O"}, "atoms_within_3.5_Å_xyz": "O 0.00 0.00 0.00; In -1.66 0.18 1.46; In 1.26 -0.06 -1.86; In 1.41 -1.37 1.22; O 1.62 1.84 -0.74; O -2.05 -1.51 0.23; O -0.45 -1.23 2.48; In 1.05 2.37 1.16; O 1.99 0.62 1.93; O 2.68 -1.07 -0.61; O 0.48 -2.98 0.24; O -0.96 2.19 1.87; O 0.03 -1.66 -2.55; O -1.72 2.58 -0.99; In -1.00 -3.05 -1.20; O 0.24 1.28 -3.18", "formation_energy_eV": {"r²SCAN": 1.07, "HSE06": 1.35, "DD-PBE0": 1.63, "HISS": 1.79, "HSE06, relaxed": 1.38}, "of_which_the_images'_correction_in_r²SCAN_eV": 0.1, "the_hole_as_it_relaxed_in_HSE06_directly,_with_that_method's_lengths_and_spins": {"atoms_with_at_least_0.1_of_the_hole's_spin": [{"atom": "O", "its_metals_(and_how_many_O_each_has)": "In at 2.24 Å (5 O), In at 2.25 Å (6 O), In at 2.33 Å (7 O)", "spin": 0.79}, {"atom": "O", "its_metals_(and_how_many_O_each_has)": "In at 2.04 Å (5 O), In at 2.10 Å (5 O), Zn at 2.32 Å (6 O), In at 2.36 Å (6 O)", "spin": 0.1, "from_the_first_Å": 2.56}], "from_the_chosen_site_Å": 2.92, "from_the_other_charges'_forms_Å": {"+2": 3.5}, "film's_change": {"furthest_move": "O by 0.30 Å", "bonds_broken": "1 In–O"}, "formation_energy_eV": {"HSE06, relaxed": 1.38}}}], "between_the_charges'_forms_in_r²SCAN_Å": {"+2 and +1": 3.5}, "levels_from_the_conduction_edge_eV": {"(+2/0)": {"r²SCAN": -1.0, "HSE06": -1.09, "DD-PBE0": -1.38, "HISS": -1.54, "HSE06, relaxed": -1.13}, "(+2/+1)": {"r²SCAN": -0.93, "HSE06": -0.84, "DD-PBE0": -1.12, "HISS": -1.29, "HSE06, relaxed": -0.87}, "(+1/0)": {"r²SCAN": -1.07, "HSE06": -1.35, "DD-PBE0": -1.63, "HISS": -1.79, "HSE06, relaxed": -1.38}}, "those_levels_over_the_valence_edge_eV": {"(+2/0)": {"r²SCAN": 0.03, "HSE06": 0.93, "DD-PBE0": 1.28, "HISS": 1.37, "HSE06, relaxed": 0.98}, "(+2/+1)": {"r²SCAN": 0.1, "HSE06": 1.19, "DD-PBE0": 1.54, "HISS": 1.62, "HSE06, relaxed": 1.23}, "(+1/0)": {"r²SCAN": -0.03, "HSE06": 0.68, "DD-PBE0": 1.03, "HISS": 1.13, "HSE06, relaxed": 0.73}}, "correlation_energy_U,_the_second_electron's_level_less_the_first's_eV": {"r²SCAN": -0.13, "HSE06": -0.51, "DD-PBE0": -0.51, "HISS": -0.49, "HSE06, relaxed": -0.5}, "notes": ["Adding this defect and undoing it lowered the cell by 0.73 eV in r²SCAN, so the search began again from the lower cell, in which the chosen O may have moved, and all values are counted from that.", "In r²SCAN the level (+1/0) is under the valence edge, so that charge's holes would rather be in the band."], "note_on_the_runs": "A run of rough relaxations has up to four, with the time of all and the steps of the longest.", "run_times": ["rough r²SCAN relaxations of a search, in our DFT code, 77 runs (174 atoms): 72 to 3,522 s each on 4 vCPUs (AMD EPYC, Intel Xeon).", "relaxations with a learned potential, and not DFT, 3 runs (174 atoms): 6 to 10 s each on one shared H100.", "r²SCAN relaxation and single point, in our DFT code, 4 runs (174 atoms): 285 to 633 s each on 8 vCPUs (AMD EPYC, Intel Xeon).", "single points in HSE06, DD-PBE0, HISS, with the search for lower states, in our DFT code, 3 runs (174 atoms): 42 to 100 s each on one H100.", "HSE06 relaxation and single point, in our DFT code, 4 runs (174 atoms): 22 to 61 s each on one H100.", "r²SCAN force constants by finite differences, in our DFT code, 2 runs (174 atoms): 436 to 1,266 s each on 8 vCPUs (Intel Xeon).", "r²SCAN relaxation and single point, in our DFT code (174 atoms): 19 s on one H200.", "rough r²SCAN relaxations of a search, in our DFT code (174 atoms): 17 s on one H200.", "single points in r²SCAN, HSE06, DD-PBE0, HISS, with the search for lower states, in our DFT code (174 atoms): 147 s on one H100.", "single points in HSE06, with the search for lower states, in our DFT code (174 atoms): 40 s on one H100."]}